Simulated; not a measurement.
{"formula": "C12H10Cl3NO3S", "space_group": "P2_1/m", "property": "band gap", "method": {"name": "HSE06, without phonons or spin–orbit coupling, but for the values that name the coupling", "program": "dft", "known_error": "In our tests on crystals of molecules or rare-gas atoms, HSE06's gap was 2 to 4.6 eV narrower than our G₀W₀'s and 3.8 narrower than one measured band gap, though 0.3 above one edge of absorption."}, "notes": ["Coordinates of k are in the reciprocal axes of the conventional cell."], "values": {"band_gap_eV": 4.81, "gap_type": "direct", "valence_top_at": "Γ", "conduction_bottom_at": "Γ", "least_direct_gap_eV": 4.81, "band_gap_with_spin_orbit_eV": 4.81}, "structure": {"cell": {"a": 9.762, "b": 6.541, "c": 10.756, "beta": 95.49}, "sites": [["C", "2e", -0.0054, 0.25, 0.03], ["C", "2e", 0.0564, 0.25, 0.9189], ["C", "2e", 0.2897, 0.25, 0.3848], ["C", "2e", 0.3476, 0.25, 0.2715], ["C", "2e", 0.3699, 0.25, 0.4983], ["C", "2e", 0.4897, 0.25, 0.2723], ["C", "2e", 0.5121, 0.25, 0.4981], ["C", "2e", 0.5712, 0.25, 0.3858], ["C", "2e", 0.7727, 0.25, 0.9151], ["C", "2e", 0.8322, 0.25, 0.8031], ["C", "2e", 0.8525, 0.25, 0.0291], ["C", "2e", 0.9747, 0.25, 0.8054], ["H", "2e", 0.0577, 0.25, 0.1184], ["H", "2e", 0.2833, 0.25, 0.1838], ["H", "2e", 0.3233, 0.25, 0.5855], ["H", "2e", 0.5363, 0.25, 0.1848], ["H", "2e", 0.5764, 0.25, 0.5859], ["H", "2e", 0.7702, 0.25, 0.7142], ["H", "2e", 0.8056, 0.25, 0.1162], ["H", "2e", 0.9605, 0.25, 0.6138], ["H", "4f", 0.0992, 0.1215, 0.6805], ["O", "2e", 0.8094, 0.25, 0.5138], ["O", "4f", 0.2155, 0.5656, 0.6851], ["N", "2e", 0.0364, 0.25, 0.6881], ["S", "2e", 0.752, 0.25, 0.3834], ["Cl", "2e", 0.1112, 0.25, 0.3832], ["Cl", "2e", 0.2335, 0.25, 0.9223], ["Cl", "2e", 0.5948, 0.25, 0.9115]], "relaxed_in": "r²SCAN+rVV10", "starting_structure": "a measured one from the Crystallography Open Database"}, "ground_state": {"method": "r²SCAN+rVV10", "program": "dft", "energy_above_hull_meV_per_atom": 254, "band_gap_eV": 4.03, "magnetic_order": "none"}, "notes_on_the_results": {"notes": ["The valence bands are as high at the zone-boundary point k = (0, 0, 0.5), to within 0.01 eV.", "Spin–orbit coupling doesn't change the gap in r²SCAN on this structure, and so is taken not to change HSE06's.", "The remaining notes are on the crystal's structure and ground state.", "Its volume ends 5% smaller than in the measured structure from which it began. The calculation leaves out thermal and zero-point expansion."]}, "run_times": {"this_property": ["HSE06 single point with band energies (60 atoms, 12 k-points, bands at 6 k-points): 60 s on 32 vCPUs (Intel Xeon).", "r²SCAN single point, 2 runs (60 atoms): 9 s (18 k-points) and 20 s (60 k-points) on 16 vCPUs.", "r²SCAN single point with band energies, 2 runs (60 atoms, 18 k-points): 11 s (bands at 13 k-points) and 39 s (bands at 45 k-points) on 16 vCPUs.", "r²SCAN+SOC single point with band energies (60 atoms, 18 k-points, with a search for the band edges over many further k-points): 26 s on 16 vCPUs (AMD EPYC).", "Together these used 60 vCPU-minutes.", "Of these, the runs added for a study of the band edges with spin–orbit coupling (methods run: r²SCAN, r²SCAN+SOC) used 28 vCPU-minutes.", "A calculation may also rest on runs that weren't added for it."]}}